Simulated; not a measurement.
{"formula": "MgTa2O6", "space_group": "P4_2/mnm", "property": "formation and cohesive energy", "units": {"formation energy": "eV per atom", "cohesive energy": "eV per atom"}, "notes": ["The measured volume is a single paper's, mostly at room temperature, and other papers' can differ from it by 1 or 2%.", "These energies are for 0 K, without zero-point motion, and without spin–orbit coupling unless their method names it.", "The starting structure is a measured one from the Crystallography Open Database, with 18 atoms in the primitive cell.", "A method without structure_from relaxed the crystal itself. Its time sums all of its runs on this crystal, with any search of magnetic orders. A method with structure_from starts from that ground state, whose runs its time leaves out, and so does one with relaxed_again_from, which then relaxes the crystal by its own method. Runs on elements and free atoms, which many crystals share, are mostly left out too. Machines differ, so like runs' times can differ severalfold. K-points are counted before symmetry."], "calculated": {"the local density approximation": [{"method": "LDA", "program": "dft", "notes": ["Its PAW files were made for PBE, and in tests two programs' LDA formation energies typically differed by 0.01 eV per atom, and by 0.02 in oxides."], "values": {"formation energy": -3.2}, "volume_above_measured_percent": -2.6, "vCPU_hours": 0.056, "longest_run": "LDA single point (18 atoms, 75 k-points, spin-polarised): 11 s on 4 vCPUs (AMD EPYC)"}], "GGAs": [{"method": "BLYP", "program": "dft", "values": {"formation energy": -3.04}, "volume_above_measured_percent": 5.2, "vCPU_hours": 0.054, "longest_run": "BLYP single point (18 atoms, 75 k-points, spin-polarised): 11 s on 4 vCPUs (AMD EPYC)"}, {"method": "PBE", "program": "dft", "values": {"formation energy": -2.86}, "volume_above_measured_percent": 2.9, "vCPU_hours": 0.048, "longest_run": "PBE single point (18 atoms, 75 k-points, spin-polarised): 9 s on 4 vCPUs (Intel Xeon)"}, {"method": "PBEsol", "program": "dft", "values": {"formation energy": -2.924}, "volume_above_measured_percent": 0.1, "vCPU_hours": 0.054, "longest_run": "PBEsol single point (18 atoms, 75 k-points, spin-polarised): 11 s on 4 vCPUs (AMD EPYC)"}, {"method": "revPBE", "program": "dft", "values": {"formation energy": -2.706}, "volume_above_measured_percent": 4.7, "vCPU_hours": 0.054, "longest_run": "revPBE relaxation (18 atoms, 75 k-points, 7 steps): 12 s on 4 vCPUs (AMD EPYC)"}, {"method": "RPBE", "program": "dft", "values": {"formation energy": -2.697}, "volume_above_measured_percent": 5.3, "vCPU_hours": 0.054, "longest_run": "RPBE single point (18 atoms, 75 k-points, spin-polarised): 11 s on 4 vCPUs (AMD EPYC)"}], "GGAs with dispersion forces": [{"method": "PBE+D3", "program": "dft", "values": {"formation energy": -2.896}, "volume_above_measured_percent": 1.1, "vCPU_hours": 0.043, "longest_run": "PBE+D3 single point (18 atoms, 75 k-points, spin-polarised): 9 s on 4 vCPUs (Intel Xeon)"}, {"method": "revPBE+D3", "program": "dft", "values": {"formation energy": -2.79}, "volume_above_measured_percent": 1.1, "vCPU_hours": 0.058, "longest_run": "revPBE+D3 single point (18 atoms, 75 k-points, spin-polarised): 11 s on 4 vCPUs (AMD EPYC)"}], "meta-GGAs": [{"method": "r²SCAN", "program": "dft", "values": {"formation energy": -3.135, "cohesive energy": 6.99}, "volume_above_measured_percent": 0.1, "vCPU_hours": 0.068, "longest_run": "r²SCAN single point (18 atoms, 192 k-points): 16 s on 4 vCPUs (Intel Xeon Platinum 8124M)"}, {"method": "r²SCAN+D3", "program": "dft", "values": {"formation energy": -3.154}, "volume_above_measured_percent": -0.6, "vCPU_hours": 0.07, "longest_run": "r²SCAN+D3 single point (18 atoms, 75 k-points, spin-polarised): 12 s on 4 vCPUs (AMD EPYC)"}, {"method": "r²SCAN+D4", "program": "dft", "values": {"formation energy": -3.18}, "volume_above_measured_percent": -0.4, "vCPU_hours": 0.076, "longest_run": "r²SCAN+D4 single point (18 atoms, 75 k-points, spin-polarised): 11 s on 4 vCPUs (Intel Xeon)"}, {"method": "r²SCAN+rVV10", "program": "dft", "values": {"formation energy": -3.178, "cohesive energy": 7.13}, "volume_above_measured_percent": -0.6, "vCPU_hours": 0.1, "longest_run": "r²SCAN+rVV10 single point (18 atoms, 75 k-points, spin-polarised): 12 s on 4 vCPUs (AMD EPYC)"}, {"method": "r²SCAN+rVV10, corrected for spin–orbit coupling", "program": "dft", "structure_from": "r²SCAN+rVV10", "spin_orbit_shift_from": {"formation energy": "r²SCAN+rVV10+SOC"}, "values": {"formation energy": -3.175}, "vCPU_hours": 0.044, "longest_run": "r²SCAN+rVV10+SOC single point with band energies (18 atoms, 36 k-points, bands at 12 k-points): 10 s on 16 vCPUs (Intel Xeon)"}, {"method": "r²SCAN, corrected for spin–orbit coupling", "program": "dft", "structure_from": "r²SCAN", "spin_orbit_shift_from": {"formation energy": "r²SCAN+SOC"}, "values": {"formation energy": -3.131}, "vCPU_hours": 0.016, "longest_run": "r²SCAN+SOC single point with band energies (18 atoms, 36 k-points, bands at 12 k-points): 14 s on 4 vCPUs (AMD EPYC 9R45)"}], "hybrid functionals": [{"method": "B3LYP", "program": "dft", "values": {"formation energy": -3.176}, "volume_above_measured_percent": 2.2, "vCPU_hours": 0.32, "longest_run": "B3LYP relaxation (18 atoms, 18 k-points, 6 steps): 32 s on 16 vCPUs (AMD EPYC)"}, {"method": "HSE06", "program": "dft", "values": {"formation energy": -2.972}, "volume_above_measured_percent": 0.0, "vCPU_hours": 0.3, "longest_run": "HSE06 single point with band energies (18 atoms, 32 k-points, bands at 1 k-point): 19 s on 16 vCPUs (Intel Xeon)"}, {"method": "HSE06+D3", "program": "dft", "values": {"formation energy": -2.971}, "volume_above_measured_percent": -1.9, "vCPU_hours": 0.33, "longest_run": "HSE06+D3 relaxation (18 atoms, 18 k-points, 6 steps): 36 s on 16 vCPUs (AMD EPYC)"}, {"method": "HSEsol", "program": "dft", "values": {"formation energy": -3.041}, "volume_above_measured_percent": -1.8, "vCPU_hours": 0.55, "longest_run": "HSEsol relaxation (18 atoms, 18 k-points, 6 steps): 77 s on 16 vCPUs (AMD EPYC)"}, {"method": "PBE0", "program": "dft", "values": {"formation energy": -2.992}, "volume_above_measured_percent": 0.0, "vCPU_hours": 0.42, "longest_run": "PBE0 relaxation (18 atoms, 18 k-points, 5 steps): 56 s on 16 vCPUs (Intel Xeon)"}, {"method": "r²SCAN0", "program": "dft", "values": {"formation energy": -3.176}, "volume_above_measured_percent": -1.5, "vCPU_hours": 0.31, "longest_run": "r²SCAN0 relaxation (18 atoms, 18 k-points, 6 steps): 28 s on 16 vCPUs (Intel Xeon)"}, {"method": "r²SCANh", "program": "dft", "values": {"formation energy": -3.15}, "volume_above_measured_percent": -0.6, "vCPU_hours": 0.41, "longest_run": "r²SCANh relaxation (18 atoms, 18 k-points, 5 steps): 50 s on 16 vCPUs (Intel Xeon)"}, {"method": "HSE06, corrected for spin–orbit coupling", "program": "dft", "structure_from": "HSE06", "spin_orbit_shift_from": {"formation energy": "r²SCAN+SOC"}, "values": {"formation energy": -2.969}, "vCPU_hours": 0.24, "longest_run": "HSE06+SOC single point with band energies (18 atoms, 18 k-points, bands at 1 k-point): 46 s on 16 vCPUs (AMD EPYC)"}]}}